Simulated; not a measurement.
{"formula": "WOBr4", "space_group": "I4/m", "property": "electric field gradients and quadrupole couplings", "method": {"name": "r²SCAN+rVV10", "program": "dft", "known_error": "In our tests on 74 crystals, 83 quadrupole couplings of various elements lay typically 10% from the measured ones, and within 25% four times in five, though small ones can be far off."}, "notes": ["The gradients are for atoms at rest. Vzz is the tensor's principal value of largest size. A coupling is the size of eQVzz/h, for the isotope's tabulated quadrupole moment Q (Stone, IAEA, INDC(NDS)-0833, 2021).", "Spin–orbit coupling is left out, which can move the gradients at and beside W. In our tests it moved some heavy elements' by next to nothing, and Bi's in Bi₂Se₃ by over half.", "We haven't compared a gradient at W with measurement, so the known error doesn't cover it.", "The remaining notes are on the crystal's structure and ground state.", "The gap of a halide in r²SCAN+rVV10 is typically 25 to 35% too narrow, by our tests.", "With spin–orbit coupling a gap in r²SCAN+rVV10 is usually too narrow, so it needn't be nearer the real one than the gap without."], "structure": {"cell": {"a": 9.1, "c": 3.759}, "sites": [["W", "2a", 0, 0, 0], ["O", "2b", 0, 0, 0.5], ["Br", "8h", 0.0717, 0.2608, 0]], "relaxed_in": "r²SCAN+rVV10", "starting_structure": "a calculated one from the Alexandria database"}, "values": {"sites": {"W": {"Vzz_1e21_V_per_m2": -49.2, "asymmetry": 0.0}, "O": {"Vzz_1e21_V_per_m2": 0.51, "asymmetry": 0.0, "isotope": "17O", "quadrupole_coupling_size_MHz": 0.314, "highest_NQR_line_MHz": 0.094}, "Br": {"Vzz_1e21_V_per_m2": 21.7, "asymmetry": 0.06, "Vzz_axis": "at right angles to c (towards a neighbouring W)", "isotope": "79Br", "quadrupole_coupling_size_MHz": 162, "highest_NQR_line_MHz": 81.2}}}, "ground_state": {"method": "r²SCAN+rVV10", "program": "dft", "energy_above_hull_meV_per_atom": 6, "magnetic_order": "none"}, "notes_on_the_results": {"notes": ["Among the atoms of Br, Vzz lies along 2 different directions.", "By Löwdin's projections, Br's p orbital along the axis of Vzz holds 1.61 electrons, and the two across it 1.80 each on average. These counts move charge from anions to cations, so they compare only between sites with like neighbours, and to about 0.03 electron. In our tests an imbalance of under 0.2 electron followed the gradient poorly.", "The remaining notes are on the crystal's structure and ground state.", "The crystal lies 6 meV per atom above another structure of this formula, one from the Materials Project in space group I4."]}, "run_times": {"this_property": ["r²SCAN+rVV10 single point with electric field gradients (6 atoms, 320 k-points): 17 s on 4 vCPUs (Intel Xeon).", "r²SCAN+rVV10 single point (6 atoms, 320 k-points): 18 s on 4 vCPUs (Intel Xeon).", "Together these used 2.3 vCPU-minutes."]}}